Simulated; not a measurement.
{"formula": "Co2VSn", "space_group": "Fm-3m", "property": "Bader charges", "method": {"name": "r²SCAN, with Bader's analysis of the density", "program": "our DFT code", "known_error": "In our tests on over 100 crystals, our DFT code's and VASP's mean charges of an element differed by 0.01 e in the median, and by about 0.3 e at most, in perchlorates, where our DFT code's match a calculation with all the electrons."}, "notes": ["A Bader charge is not an oxidation state: in a salt it's usually smaller, and in an alloy it also counts how the atoms share the space.", "Our own script averages the atoms' charges, and gives any maximum of the density on a bond between two like atoms of a non-metal or metalloid to those atoms.", "Electrons between the atoms, as in an electride, count as an atom's unless the density has a maximum there.", "The values leave out spin–orbit coupling.", "The remaining notes are on the crystal's structure and ground state.", "r²SCAN can give a metal moments that are too large, or that the real one lacks, and can choose the wrong order."], "values": {"mean_charges_e": {"Co": -0.54, "V": 1.0, "Sn": 0.07}, "mean_basin_volumes_Å3": {"Co": 13.2, "V": 10.3, "Sn": 16.5}}, "structure": {"cell": {"a": 5.975}, "sites": [["Co", "8c", 0.25, 0.25, 0.25], ["V", "4a", 0, 0, 0], ["Sn", "4b", 0.5, 0.5, 0.5]], "relaxed_in": "r²SCAN", "starting_structure": "a measured one from the Crystallography Open Database"}, "ground_state": {"method": "r²SCAN", "program": "our DFT code", "energy_above_hull_meV_per_atom": 0, "magnetic_order": "ferromagnetic"}, "run_times": {"this_property": ["Our DFT code, r²SCAN single point with Bader charges (4 atoms, 16×16×16 k-mesh, spin-polarised): 19 s on 4 vCPUs (AMD EPYC)."]}}